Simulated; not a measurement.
{"formula": "Li2MgRhO4", "space_group": "P2/m", "property": "orbital make-up of the electronic states", "method": {"name": "r²SCAN, with Löwdin's projections of the states", "program": "our DFT code", "known_error": "In our tests on 61 crystals, our DFT code and VASP agreed within 0.05 eV on a centre and 1 point on a share nine times in ten, but another choice of orbitals often changes a share by 10 to 60% of itself, and typically moves a centre by 0.1 eV, or by 0.3 for an early metal's d and 0.7 for a metal's p."}, "notes": ["Our DFT code projects the states on free atoms' orbitals, made orthogonal by Löwdin's method, and our own script averages over energy, so counts and shares are approximate.", "A shell's centre is the mean energy of the middle 80% of its filled states, over all its element's atoms, and its marks are the means around their 10% and 90% points. Its count includes its share of the bonds, so a formally empty shell has one too.", "What a shell has below the lowest energy that is counted, as in the 2s bands of N, O and F, is left out, so its count can be short.", "Energies are from the Fermi level, and states are counted down to −12 eV. A shell may have gaps between its marks, so its centre is a mean and needn't be a level. Weight in a distant band can pull a mark far out, and the centre too.", "Densities of states are of both spins, and are converged to about 5%, except beside narrow peaks and in dips. Those at the Fermi level are averaged over about 0.1 eV, so beside a steep edge they take in its tail.", "The rest of the states lies in shells that aren't named, such as most elements' outer s, or in no orbital, as between the atoms. Most metals' empty p shells aren't projected on, so their neighbours' counts and shares take in part of that weight.", "The remaining notes are on the crystal's structure and ground state.", "Without a U, r²SCAN can turn an insulating oxide or halide with moments into a metal.", "r²SCAN can give a metal moments that are too large, or that the real one lacks, and can choose the wrong order."], "caution": "The crystal's structure or ground state is in some doubt; see the notes after the results.", "values": {"filled_shells": {"Rh 4d": {"electrons_per_atom": 7.0, "centre_eV": -3.42, "lower_mark_eV": -6.3, "upper_mark_eV": -0.5}, "O 2p": {"electrons_per_atom": 5.1, "centre_eV": -3.51, "lower_mark_eV": -6.0, "upper_mark_eV": -1.3}}, "states_at_the_fermi_level_per_eV_per_atom": 0.41, "mean_states_per_eV_per_atom_in_ranges_from_the_fermi_level": {"−1.5 to 0 eV": 0.42, "−0.3 to 0 eV": 0.31, "0 to 0.3 eV": 0.35, "0 to 1.5 eV": 0.083}, "shares_at_the_fermi_level_percent": {"Rh 4d": 53, "O 2p": 44, "the rest": 3}, "states_at_the_fermi_level_per_eV_per_atom_of_its_element": {"Rh 4d": 1.73, "O 2p": 0.36}}, "structure": {"cell": {"a": 5.074, "b": 2.99, "c": 5.068, "beta": 108.9}, "sites": [["Li", "1a", 0, 0, 0], ["Li", "1e", 0.5, 0.5, 0], ["Mg", "1f", 0, 0.5, 0.5], ["Rh", "1g", 0.5, 0, 0.5], ["O", "2m", 0.2494, 0, 0.7317], ["O", "2n", 0.2674, 0.5, 0.2687]], "relaxed_in": "r²SCAN", "starting_structure": "a calculated one from the Alexandria database"}, "ground_state": {"method": "r²SCAN", "program": "our DFT code", "energy_above_hull_meV_per_atom": 20, "magnetic_order": "ferromagnetic", "kind_of_order_is_decided_in_this_method": false}, "notes_on_the_results": {"notes": ["Within 1.5 eV of the Fermi level the density of states, per eV and atom and averaged over about 0.1 eV, is highest (0.82) at −0.70 eV. It stays above half of that from −1.18 to −0.53 eV. Within 1.5 eV of the Fermi level it is lowest (0.000) at +1.35 eV.", "The remaining notes are on the crystal's structure and ground state.", "The magnetic order is undecided, since the lowest states are too close to rank with confidence.", "The ground state leaves out spin–orbit coupling, which is strong on Rh, and can change or remove the moments, and with them the order and any gap."]}, "run_times": {"this_property": ["Our DFT code, r²SCAN single point with density of states (8 atoms, 768 k-points, 4,312-point k-mesh for the density of states, spin-polarised): 55 s on 16 vCPUs (Intel Xeon)."]}}